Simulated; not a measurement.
{"fragment": "OH", "formula": "HO", "face": "C49-TiSi₂(021)", "about": "Part of a network of reactions for the thermal atomic layer deposition of TiSi2 on itself. The slab was cut from the crystal at rev-vdW-DF2's lattice (a = 3.537, b = 13.585, c = 3.572 Å), and is 8.6 Å thick, with its lowest 56% of atoms held and Si outermost. In rev-vdW-DF2 it had the lowest surface energy, by only 0.1%, of 34 endings of 9 low-index faces that aren't polar, each in its smallest cell, at chemical potentials midway between those of the film's equilibria with its two neighbouring solids. In rev-vdW-DF2's tests of this slab with Cl, CO and an adatom, a finer k-mesh than the energies' moved an energy of adsorption by up to 0.010 eV (0.7%), a wider cell (where the site was the same) by 0.01 eV (0.8%), and more held layers by 0.04 eV (3.3%), where the percentages are of those energies' mean size. By rev-vdW-DF2's static energies this ending would take up more Si even at the film's Si-poor limit, so a lone fragment here binds to a face that would probably be partly covered. The solid TiSi2 of a cycle's reactions is the usual form, against which this one's static energy is -0.015 eV an atom in rev-vdW-DF2. The film is taken to be this form of the crystal, though it may grow in another, or be amorphous.", "method": "Plane-wave PAW DFT. rev-vdW-DF2 made the structures and vibrations, from starts that learned potentials proposed, and r²SCAN+rVV10, optB88-vdW and RPBE are single points on those structures. optB88-vdW is close kin to rev-vdW-DF2, so their agreement shows little, and RPBE has no dispersion, so it binds large fragments too weakly. A star marks what is adsorbed. Each fragment is alone in its cell on a clean face, where a film that grows is crowded and rough. Energies are electronic, with no zero-point energy unless they say so. The slab is Ti30Si60, with its lowest 50 atoms held, in a cell of 1.36 nm² by 22.5 Å, with a dipole correction. Its k-mesh is 2×2 shifted for structures and 3×3 for energies, which are extrapolated from a Gaussian smearing of 0.2 eV. Each energy had a search for lower electronic states. rev-vdW-DF2's also tested for a magnet, and the other methods have spin only where it found one. Free molecules and solids were relaxed in rev-vdW-DF2 too, in cells and meshes of their own, and each method has one cutoff for them and the slab. Atoms count as bonded within 1.22 times the sum of their covalent radii plus 0.1 Å, and hollows of different stacking aren't told apart. Wavenumbers are with the slab held still, so by the reduced mass the stretch of a bond to one of its atoms is too low, by up to about half where that atom is much the lighter.", "search": "The learned potential PET-MAD relaxed 32 starts, which were made by docking it at random sites. It then tried 16 changes to the lowest. Another learned potential relaxed 48 more starts. DFT relaxed 3 of the proposed structures.", "known_errors": ["Against 9 binding energies of H, O and small molecules on Ru, Rh and Ir, derived from measurements, the mean absolute error was 0.33 eV (29% of the mean size) in rev-vdW-DF2, 0.49 (43%) in r²SCAN+rVV10, 0.33 (29%) in optB88-vdW and 0.29 (25%) in RPBE. In rev-vdW-DF2, all of them were too strong. RPBE's error is mostly that of NH₃ and two alkanes, which it binds too weakly or not at all. In rev-vdW-DF2, 7 differences between them of over 0.2 eV (0.61 on average) were 25% off, and 100% had the right sign. So rev-vdW-DF2 missed our pass mark (0.2 eV and 25%, with differences under 50% off and 85% right in sign). Trends between faces are barely tested. No measured case had a halogen, a precursor or a large ligand, or was on Mo or a compound.", "A random 75 early fragments were searched again, about three times as hard and from another seed. In rev-vdW-DF2 that found a state over 0.1 eV lower (3% of a mean formation energy) in 6 of them, by at most 0.8 eV. The larger ones among them had had about 50 to 65 starts on PET-MAD, where later ones have 112."], "formation_energy_eV": {"reaction": "H2O(g) → OH* + 0.5 H2(g)", "rev-vdW-DF2": -1.34, "r²SCAN+rVV10": -1.47, "optB88-vdW": -1.37, "RPBE": -0.9, "range": "0.57 eV, 45% of their mean size (0.13 eV without RPBE)", "signs": "agree"}, "in_rev-vdW-DF2": {"bonded": "O to 1 Si and 1 Ti", "bonds_to_the_slab_Å": {"O1–Si(s)": [1.75], "O1–Ti(s)": [2.2]}, "own_bonds_Å": {"O1–H2": 0.98}, "bader_charge_e": -0.8, "bader_charges_e": {"O1": -1.38, "H2": 0.58}, "work_function_eV": {"clean": 4.95, "with_it": 4.74}, "d_band_centre_of_the_bonded_atoms_when_clean_eV": 1.01, "largest_move_of_a_slab_atom_Å": 0.27, "wavenumbers_cm-1": "174 258 479 543 832 3576", "poses_and_their_eV_above_it_on_the_structures_mesh": [["O to 1 Si and 1 Ti", 0.0], ["O to 1 Si and 2 Ti", 0.29]], "structure_Å": "O1 0.00 0.00 0.71; H2 0.65 -0.49 1.26; Ti(s) 0.90 1.07 -0.98; Si(s) -0.86 -0.97 -0.47"}, "run_times": ["a search for a fragment's poses with the learned potential PET-MAD (92 atoms): 139 s on 16 vCPUs (AMD EPYC).", "relaxations with a learned potential, and not DFT (92 atoms): 6 s on one shared H100.", "rev-vdW-DF2 relaxation of a slab, 4 runs (90 to 92 atoms): 48 to 82 s each on 16 vCPUs (AMD EPYC, Intel Xeon).", "rev-vdW-DF2 single point on a slab, with a search for lower electronic states, 3 runs (90 to 92 atoms): 19 to 730 s each on 16 vCPUs (AMD EPYC, Intel Xeon).", "r²SCAN+rVV10 single point on a slab, with a search for lower electronic states, 2 runs (90 to 92 atoms): 239 to 245 s each on 16 vCPUs (Intel Xeon).", "optB88-vdW single point on a slab, with a search for lower electronic states, 2 runs (90 to 92 atoms): 41 to 46 s each on 16 vCPUs (AMD EPYC).", "RPBE single point on a slab, with a search for lower electronic states, 2 runs (90 to 92 atoms): 43 to 59 s each on 16 vCPUs (Intel Xeon).", "rev-vdW-DF2 force constants of an adsorbate by finite differences in the DFT code (92 atoms): 212 s on 16 vCPUs (AMD EPYC)."]}